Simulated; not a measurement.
{"material": "amorphous SiO₂/largely crystalline HfO₂ with an oxide layer of Pa, at 3.6×10¹⁴ cations/cm²", "family": "thinner and thicker dipole layers between amorphous silica and largely crystalline hafnia", "design": {"dopant": "Pa", "codopant": null, "share": 50, "cations": 4}, "added_cations_1e14_per_cm2": {"Pa": 3.63}, "method": "Learned potentials made this structure. NEP89 quenched the two films, and PET-MAD relaxed them, and then, with every mass set to 25 u, melted the middle of the stack at 5000 K, held it at 3200 K for 4.5 ps, cooled it to 1400 K in 9 ps and then to 100 K, and relaxed it. r²SCAN at 500 eV (PAW, Γ point, dipole correction) then relaxed it for up to 12 steps, towards 0.12 eV/Å. Atoms tagged 0 stayed where the potentials put them, and those tagged 2 moved as one body. The undoped stacks' and crystalline oxides' values were calculated beforehand in the DFT code, with the same PAW files. A threshold shift is the vacuum step of a blank, which is the same stack with a layer of HfO₂, less this stack's. The blank's layer has as many cations as this one. What HSE06 adds to the blank is taken from a blank with eight. No cell was tested for whether bonds still join the silica to the hafnia.", "check_against_measurements": "At this dose the method failed its check. With La, Al and Y, mean shifts from the blank were 0.165 V off, where predicting no shift gives 0.166, though the three came out in the measured order. From the stack with no layer, which wasn't the check's zero, they were 0.05 V off. The measured values were interpolated or scaled from other doses, and the other elements and quantities are unchecked at this one. No measured shift was compared for Pa.", "limits": "There is no silicon channel, gate metal or fixed charge, and the layer was put at the interface by hand. The potentials have no explicit long-range electrostatics. PET-MAD's energies favour large dipoles more than r²SCAN's do, so it probably exaggerates differences between layers. The slab's free faces can set its gap. The melt's height is fixed by an assumed volume for each oxide, which the added thickness mostly repeats.", "note": "This is one small glass. Its step scatters from glass to glass by 0.6 to 1.2 V, depending on the layer, so only the mean of many is a prediction. A state's shares are as the DFT code divides it among the atoms, and another division would give other shares.", "zero_of_the_shifts": "The blank only adds HfO₂ to HfO₂, which should shift nothing, yet its vacuum step lies 0.21 ± 0.05 V from that of the stack with no layer, for an unknown cause. So the zero of these shifts is unsure by about that much, and those from the blank were mostly more negative than the measured ones.", "threshold_shift_of_all_cells_V": {"mean": -0.233, "standard_error": 0.067, "cells": 126, "mean_from_the_stack_with_no_layer": -0.027}, "r2SCAN": {"vacuum_step_hafnia_less_silica_eV": -0.885, "slab_gap_eV": 2.453, "highest_filled_state_shares": {"O": 0.95, "Si": 0.0, "Hf": 0.05, "Pa": 0.0}, "lowest_empty_state_shares": {"O": 0.1, "Si": 0.0, "Hf": 0.01, "Pa": 0.89}, "threshold_shift_V": -0.907, "largest_force_left_eV_per_angstrom": 0.111, "dopants": {"Pa": {"effective_coordination_number": 5.03, "oxygen_bond_angstrom": 2.144, "share_of_its_oxygens_on_Si": 0.37, "share_of_its_oxygens_on_Hf": 0.58}}, "Si_O_Si_bridges": 41, "oxygens_on_one_Si": 14, "O_O_bonds": 0}, "structure_from_the_learned_potentials": {"cell_angstrom": [10.5, 10.5, 28.0], "elements": "O Si O O O O O O O O O O O Si Si Si O O Si Si O O O O Si Si O Si Si O Si O Si O O O O Si O Si Si O O O Si O O O O O Si O O O O O O O Si O Si O Si O O Si Si Si Si O O O O Hf O O O Hf O O O Hf O O Hf O O Hf Hf O O Hf O O O O Hf O O O O Hf Hf O Hf O Hf Hf O Hf O O O Hf O O Hf O O Hf O O O Hf Hf O Hf O O O O Hf Hf O O Hf O O O O O Hf O O O O Pa O Pa Pa O O O Pa O O O O", "tags": "10011000111011110011001000001110011011000111110101101001111000011100110012112122211122112221111112212122222121121222112122112111221221122111222111111111111111", "positions_angstrom": [[8.677, 0.572, 11.439], [8.002, 7.991, 5.967], [7.133, 3.147, 7.338], [8.232, 6.306, 9.308], [1.372, 5.684, 10.432], [8.863, 3.274, 5.43], [6.727, 7.056, 5.58], [1.797, 2.548, 8.417], [3.475, 2.464, 13.908], [2.042, 5.851, 14.093], [0.276, 4.547, 12.477], [3.029, 1.208, 6.503], [0.007, 9.336, 11.918], [5.028, 7.484, 10.921], [6.619, 3.203, 10.986], [0.51, 5.614, 13.679], [7.755, 9.486, 5.305], [6.931, 1.698, 5.081], [1.072, 4.22, 11.083], [9.845, 8.629, 13.264], [6.109, 5.636, 7.713], [7.339, 0.576, 7.441], [7.827, 3.212, 12.057], [2.779, 5.827, 8.319], [5.842, 5.8, 6.126], [6.678, 1.872, 8.208], [9.803, 2.257, 7.886], [6.895, 0.259, 5.883], [3.476, 9.466, 9.558], [0.055, 7.148, 13.311], [6.496, 4.827, 15.297], [10.271, 7.116, 8.098], [10.006, 3.238, 6.567], [10.053, 2.431, 14.978], [0.039, 3.304, 10.202], [5.298, 10.439, 5.885], [0.524, 1.566, 12.603], [5.047, 2.799, 13.542], [10.113, 4.796, 7.013], [2.876, 5.554, 6.719], [8.895, 7.682, 8.756], [6.898, 2.11, 9.791], [6.412, 4.613, 10.2], [4.572, 9.024, 10.699], [9.733, 10.117, 10.685], [5.439, 9.603, 15.526], [8.03, 8.326, 7.552], [5.904, 7.192, 9.618], [1.516, 6.285, 6.134], [8.295, 0.747, 14.282], [9.47, 3.802, 15.608], [4.183, 9.732, 8.05], [2.829, 0.254, 10.313], [0.881, 2.665, 5.918], [4.234, 6.1, 5.995], [9.142, 8.895, 9.793], [7.383, 7.389, 19.356], [1.125, 7.333, 16.358], [2.554, 6.568, 9.736], [3.01, 3.944, 6.525], [10.464, 6.344, 6.674], [6.355, 4.455, 5.311], [4.367, 0.51, 7.088], [10.099, 5.092, 14.903], [0.174, 0.642, 9.776], [6.679, 5.856, 9.2], [2.219, 2.569, 6.837], [7.271, 3.165, 5.725], [0.352, 2.135, 9.112], [2.428, 8.187, 9.433], [9.401, 7.14, 5.668], [5.075, 1.674, 7.991], [7.143, 2.179, 19.254], [9.162, 10.105, 22.491], [3.95, 0.405, 17.242], [0.278, 7.387, 19.285], [5.661, 8.641, 21.098], [9.417, 5.732, 18.753], [2.161, 0.864, 20.911], [2.162, 3.389, 21.099], [7.412, 0.898, 22.867], [2.932, 1.306, 15.766], [5.271, 2.858, 11.907], [4.02, 8.053, 13.79], [7.41, 7.522, 21.387], [3.91, 6.149, 22.859], [6.286, 9.952, 18.237], [5.459, 1.205, 18.755], [2.162, 10.106, 22.492], [3.913, 8.957, 22.919], [9.16, 0.858, 20.908], [4.593, 8.91, 17.505], [7.529, 4.849, 18.941], [5.806, 1.52, 14.137], [8.24, 8.496, 13.296], [5.431, 4.184, 14.277], [7.476, 3.266, 17.628], [3.912, 0.899, 22.862], [2.162, 8.639, 21.1], [8.981, 6.935, 17.323], [5.662, 6.115, 20.906], [2.337, 3.508, 18.546], [3.911, 2.274, 21.392], [9.161, 3.384, 21.103], [5.662, 4.858, 22.488], [7.408, 3.708, 22.918], [3.91, 7.525, 21.389], [6.747, 0.7, 15.69], [7.41, 8.956, 22.914], [9.712, 0.326, 15.877], [8.332, 1.503, 16.822], [0.413, 3.706, 22.918], [4.3, 7.596, 19.14], [5.662, 10.107, 22.491], [9.163, 8.636, 21.1], [0.409, 6.147, 22.868], [8.031, 8.583, 17.815], [9.785, 9.894, 17.916], [9.165, 6.108, 20.907], [1.024, 0.105, 18.573], [2.156, 6.113, 20.909], [3.912, 3.708, 22.917], [0.903, 5.003, 18.528], [9.056, 1.883, 12.868], [0.411, 7.519, 21.393], [8.001, 9.488, 15.995], [5.807, 6.111, 18.625], [10.472, 9.415, 14.548], [0.412, 8.955, 22.919], [7.411, 6.15, 22.859], [2.53, 2.977, 16.696], [2.161, 4.857, 22.491], [7.41, 2.271, 21.393], [6.096, 4.79, 16.88], [2.565, 0.065, 14.1], [0.412, 2.27, 21.392], [5.661, 3.391, 21.097], [6.87, 6.286, 14.793], [3.866, 2.321, 19.29], [3.625, 7.512, 16.451], [5.664, 0.865, 20.91], [9.162, 4.856, 22.491], [0.409, 0.896, 22.863], [0.875, 2.063, 19.079], [5.94, 7.282, 12.216], [2.328, 3.222, 11.36], [2.275, 7.898, 14.79], [9.384, 4.02, 17.231], [6.251, 8.16, 14.088], [2.462, 1.244, 12.236], [6.168, 7.558, 17.223], [3.638, 5.192, 18.462], [3.748, 6.483, 10.845], [2.121, 6.89, 18.3], [1.19, 0.581, 16.597], [7.806, 3.791, 15.298], [5.873, 2.105, 16.957], [2.398, 9.137, 18.324]]}, "structure_after_r2SCAN": {"cell_angstrom": [10.5, 10.5, 28.0], "elements": "O Si O O O O O O O O O O O Si Si Si O O Si Si O O O O Si Si O Si Si O Si O Si O O O O Si O Si Si O O O Si O O O O O Si O O O O O O O Si O Si O Si O O Si Si Si Si O O O O Hf O O O Hf O O O Hf O O Hf O O Hf Hf O O Hf O O O O Hf O O O O Hf Hf O Hf O Hf Hf O Hf O O O Hf O O Hf O O Hf O O O Hf Hf O Hf O O O O Hf Hf O O Hf O O O O O Hf O O O O Pa O Pa Pa O O O Pa O O O O", "tags": "10011000111011110011001000001110011011000111110101101001111000011100110012112122211122112221111112212122222121121222112122112111221221122111222111111111111111", "positions_angstrom": [[8.889, 0.668, 11.352], [8.002, 7.991, 5.967], [7.133, 3.147, 7.338], [8.215, 6.331, 9.337], [1.32, 5.759, 10.353], [8.863, 3.274, 5.43], [6.727, 7.056, 5.58], [1.797, 2.548, 8.417], [3.627, 2.85, 13.746], [2.33, 6.139, 13.686], [0.424, 4.564, 12.421], [3.029, 1.208, 6.503], [0.2, 9.33, 11.718], [5.037, 7.5, 10.904], [6.763, 3.234, 10.933], [0.782, 5.747, 13.501], [7.755, 9.486, 5.305], [6.931, 1.698, 5.081], [1.137, 4.269, 10.974], [10.055, 8.711, 13.093], [6.109, 5.636, 7.713], [7.339, 0.576, 7.441], [8.034, 3.324, 11.907], [2.779, 5.827, 8.319], [5.842, 5.8, 6.126], [6.678, 1.872, 8.208], [9.803, 2.257, 7.886], [6.895, 0.259, 5.883], [3.494, 9.483, 9.54], [0.106, 7.184, 13.168], [7.033, 4.916, 15.115], [10.271, 7.116, 8.098], [10.006, 3.238, 6.567], [10.542, 2.511, 14.791], [0.078, 3.251, 10.223], [5.298, 10.439, 5.885], [0.828, 1.593, 12.358], [5.241, 2.98, 13.543], [10.113, 4.796, 7.013], [2.876, 5.554, 6.719], [8.895, 7.682, 8.756], [6.95, 2.098, 9.776], [6.406, 4.618, 10.173], [4.58, 9.042, 10.69], [9.843, 10.124, 10.575], [5.907, 9.678, 15.249], [8.03, 8.326, 7.552], [5.853, 7.2, 9.565], [1.516, 6.285, 6.134], [8.518, 1.055, 14.097], [9.99, 3.874, 15.457], [4.183, 9.732, 8.05], [2.913, 0.333, 10.221], [0.881, 2.665, 5.918], [4.234, 6.1, 5.995], [9.118, 8.911, 9.774], [7.91, 7.595, 19.097], [1.605, 7.393, 16.173], [2.554, 6.611, 9.71], [3.01, 3.944, 6.525], [10.464, 6.344, 6.674], [6.355, 4.455, 5.311], [4.367, 0.51, 7.088], [10.647, 5.191, 14.863], [0.258, 0.575, 9.597], [6.668, 5.877, 9.191], [2.219, 2.569, 6.837], [7.271, 3.165, 5.725], [0.371, 2.108, 9.08], [2.427, 8.225, 9.418], [9.401, 7.14, 5.668], [5.075, 1.674, 7.991], [7.716, 2.299, 19.062], [9.733, 10.261, 22.25], [4.516, 0.564, 16.993], [0.847, 7.531, 19.034], [6.233, 8.798, 20.857], [9.975, 5.879, 18.527], [2.733, 1.02, 20.67], [2.734, 3.546, 20.858], [7.984, 1.054, 22.626], [3.511, 1.482, 15.5], [5.49, 2.796, 11.924], [4.293, 8.266, 13.592], [7.982, 7.679, 21.146], [4.481, 6.305, 22.618], [6.828, 10.146, 17.852], [6.011, 1.346, 18.562], [2.733, 10.263, 22.251], [4.484, 9.113, 22.678], [9.731, 1.015, 20.667], [5.082, 9.064, 17.241], [8.081, 5.028, 18.749], [5.666, 1.676, 14.408], [8.44, 8.72, 13.114], [5.889, 4.321, 14.138], [8.02, 3.411, 17.479], [4.483, 1.055, 22.622], [2.733, 8.796, 20.859], [9.492, 7.045, 17.074], [6.234, 6.272, 20.665], [2.872, 3.614, 18.341], [4.483, 2.43, 21.151], [9.733, 3.541, 20.862], [6.233, 5.014, 22.247], [7.98, 3.865, 22.677], [4.482, 7.681, 21.148], [7.163, 0.818, 15.608], [7.982, 9.113, 22.673], [10.182, 0.493, 15.65], [8.819, 1.623, 16.634], [0.984, 3.862, 22.677], [4.843, 7.749, 18.884], [6.234, 10.264, 22.25], [9.735, 8.792, 20.859], [0.98, 6.303, 22.627], [8.579, 8.715, 17.519], [10.303, 10.02, 17.635], [9.736, 6.264, 20.666], [1.56, 0.217, 18.274], [2.727, 6.269, 20.668], [4.484, 3.864, 22.676], [1.46, 5.15, 18.312], [9.379, 2.061, 12.654], [0.982, 7.676, 21.152], [8.487, 9.658, 15.747], [6.382, 6.284, 18.399], [10.812, 9.514, 14.302], [0.984, 9.112, 22.678], [7.982, 6.306, 22.618], [3.072, 3.091, 16.502], [2.733, 5.013, 22.25], [7.982, 2.428, 21.152], [6.644, 4.949, 16.688], [2.964, 0.318, 13.828], [0.983, 2.427, 21.151], [6.233, 3.547, 20.856], [7.425, 6.343, 14.538], [4.427, 2.476, 19.057], [4.067, 7.718, 16.165], [6.236, 1.021, 20.669], [9.733, 5.012, 22.25], [0.981, 1.052, 22.622], [1.438, 2.179, 18.813], [6.068, 7.272, 12.116], [2.495, 3.406, 11.155], [2.589, 8.092, 14.598], [9.932, 4.094, 17.074], [6.546, 8.143, 13.961], [2.8, 1.488, 12.058], [6.666, 7.697, 16.929], [4.157, 5.348, 18.227], [3.739, 6.514, 10.833], [2.697, 6.988, 18.109], [1.717, 0.677, 16.322], [8.332, 3.89, 15.105], [6.411, 2.323, 16.84], [2.949, 9.282, 18.057]]}, "run_times": ["melt and quench of 2 cells with the learned potential PET-MAD, 64 runs (158 atoms): 2,570 to 5,644 s each on 4 vCPUs (AMD EPYC, Intel Xeon).", "r²SCAN relaxation, 128 runs (158 atoms): 248 to 4,506 s each on 16 vCPUs (AMD EPYC, Intel Xeon).", "HSE06 single point, 4 runs (158 atoms): 393 to 903 s each on 16 vCPUs (AMD EPYC, Intel Xeon)."]}